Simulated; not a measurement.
{"step": "Al(Me-amd)(C2H5)* → Al(C2H5)* + Me-amd*", "abbreviations": {"Me-amd": "N,N'-dimethylacetamidinate, C4H9N2"}, "face": "η₂-CuAl(001)", "about": "Part of a network of reactions for the thermal atomic layer deposition of CuAl on itself. The slab was cut from the crystal at rev-vdW-DF2's lattice (a = 12.064, b = 4.085, c = 6.914 Å), and is 11.3 Å thick, with its lowest 70% of atoms held and Al and Cu outermost. That cell is monoclinic, with β = 124.9°. In rev-vdW-DF2 it had the lowest surface energy of 43 endings of 6 low-index faces that aren't polar, each in its smallest cell, at chemical potentials midway between those of the film's equilibria with its two neighbouring solids. In rev-vdW-DF2's tests of this slab with Cl, CO and an adatom, a finer k-mesh than the energies' moved an energy of adsorption by up to 0.02 eV (1.6%), a wider cell (where the site was the same) by 0.01 eV (1.1%), and more held layers by 0.05 eV (3.6%), where the percentages are of those energies' mean size. The film is taken to be this form of the crystal, though it may grow in another, or be amorphous.", "method": "Plane-wave PAW DFT in our DFT code. rev-vdW-DF2 made the structures and vibrations, from starts that learned potentials proposed, and r²SCAN+rVV10, optB88-vdW and RPBE are single points on those structures. optB88-vdW is close kin to rev-vdW-DF2, so their agreement shows little, and RPBE has no dispersion, so it binds large fragments too weakly. A star marks what is adsorbed. Each fragment is alone in its cell on a clean face, where a film that grows is crowded and rough. Energies are electronic, with no zero-point energy unless they say so. The slab is Al60Cu55, with its lowest 80 atoms held, in a cell of 1.23 nm² by 30 Å, with a dipole correction. Its k-mesh is 2×2 shifted for structures and 3×3 shifted for energies, which are extrapolated from a Gaussian smearing of 0.2 eV. Each energy had a search for lower electronic states. rev-vdW-DF2's also tested for a magnet, and the other methods have spin only where it found one. Wavenumbers are with the slab held still, so by the reduced mass the stretch of a bond to one of its atoms is too low, by up to about half where that atom is much the lighter. Reactants and products are each at their lowest found, and apart, from runs that aren't among those timed here. Atoms count as bonded within 1.22 times the sum of their covalent radii plus 0.1 Å, and hollows of different stacking aren't told apart.", "search": "The learned potential PET-MAD began 32 scans, and refined the lowest, which it also tried at 24 other places. Another learned potential climbed from 32 copies of the lowest tops. DFT tried 3 of the lowest paths, and a lower one may exist. Moves between sites and conformers are taken to be faster than the step. One calculator jumped between all these structures, which is the likely cause of any warning on its trajectory's energy.", "known_errors": ["Against 15 barriers of small molecules on Ru, Rh, Ir and NiAl, derived from measurements (three are those of functionals that match molecular beams, one of them RPBE), the mean absolute error was 0.41 eV (46% of the mean size) in rev-vdW-DF2, 0.50 (55%) in r²SCAN+rVV10, 0.35 (39%) in optB88-vdW and 0.16 (18%) in RPBE. On average rev-vdW-DF2 put the 7 from the gas 0.56 eV (77%) too low, the 5 splittings on the surface 0.29 eV (31%) too low and the 3 recombinations 0.28 eV (22%) too high. In rev-vdW-DF2, 29 differences between them of over 0.2 eV (0.87 on average) were 58% off, and 86% had the right sign. So rev-vdW-DF2 missed our pass mark (0.2 eV and 25%, with differences under 50% off and 85% right in sign). RPBE met it. Trends between faces are barely tested. No measured case had a halogen, a precursor or a large ligand, or was on Mo or a silicide.", "In all 26 whole reactions that were checked against tabulated enthalpies (of metal halides, carbonyls and RuO₄), all four methods put the way from the gaseous precursor to the film too far uphill, by a mean 1.6 to 1.9 eV a molecule (47% to 57% of the mean size). Their spread doesn't show this error, and how it's shared among the steps is unknown.", "A random 162 steps were searched again on PET-MAD alone, about three times as hard and from another seed. In rev-vdW-DF2 its top was over 0.1 eV lower (about 14% of a typical barrier) in 24, and that much higher in 11. Only 10 of the lower ones were converged saddles that lead to the products, and those were at most 0.5 eV lower.", "As a test of the program alone, VASP made r²SCAN+rVV10 single points on the same structures for 1099 steps of smaller fragments without spin. Its barriers differed from our DFT code's by a mean 0.004 eV (0.6% of their mean size), and by at most 0.03."], "outcome": "The top is a saddle that was converged on DFT's forces, with a negative curvature along its mode. DFT relaxations from its two sides gave the structures before and after it. Those could stop at 0.05 eV/Å, so either may be a shelf and no true minimum.", "top_above_the_reactants_eV": {"rev-vdW-DF2": 1.04, "r²SCAN+rVV10": 1.14, "optB88-vdW": 1.06, "RPBE": 0.8, "range": "0.34 eV, 34% of their mean size (0.10 eV without RPBE)"}, "reaction_energy_eV": {"rev-vdW-DF2": 0.48, "r²SCAN+rVV10": 0.63, "optB88-vdW": 0.5, "RPBE": -0.02, "range": "0.65 eV, 160% of their mean size (0.15 eV without RPBE)", "signs": "too near zero to tell"}, "rates": {"about": "By transition-state theory, at kT/h over the highest in free energy of the top and the two sides, with no tunnelling, diffusion or count of equivalent paths. Where two fragments meet, a constant is per site, and is to be multiplied by both coverages. The adsorbate's atoms vibrate harmonically on a rigid slab, with imaginary modes and those under 50 cm⁻¹ raised to that, which understates the entropy of what is loosely bound.", "°C": [200, 300, 400], "forward": {"rev-vdW-DF2_zero_point_change_to_the_top_eV": 0.01, "rev-vdW-DF2_prefactor_over_the_top_at_300_°C_per_s": "5.5e+13", "log10_rate_constant_per_s": {"rev-vdW-DF2": [2.6, 4.6, 6.0], "r²SCAN+rVV10": [1.4, 3.6, 5.1], "optB88-vdW": [2.3, 4.4, 5.8], "RPBE": [5.1, 6.7, 7.7], "range": [3.7, 3.1, 2.6], "range_without_RPBE": [1.2, 1.0, 0.9]}}, "backward": {"rev-vdW-DF2_zero_point_change_to_the_top_eV": -0.01, "rev-vdW-DF2_prefactor_over_the_top_at_300_°C_per_s": "9.1e+11", "log10_rate_constant_per_s": {"rev-vdW-DF2": [6.1, 7.1, 7.8], "r²SCAN+rVV10": [6.6, 7.5, 8.2], "optB88-vdW": [6.0, 7.1, 7.8], "RPBE": [3.3, 4.8, 5.9], "range": [3.3, 2.7, 2.3], "range_without_RPBE": [0.6, 0.4, 0.4]}}}, "in_rev-vdW-DF2": {"apart": {"Al(Me-amd)(C2H5)*": "Al to 2 Al and 1 Cu; N to 1 Al (×2); C to 1 Al", "Al(C2H5)*": "Al to 3 Al and 1 Cu", "Me-amd*": "N to 1 Al (×2)"}, "along_the_path": {"before": {"eV_against_the_top_on_the_structures_mesh": -0.35, "parting_Al1–N19_Å": 2.06, "bonded": "Al to 2 Al and 1 Cu; N to 1 Al (×2)"}, "top": {"eV_against_the_top_on_the_structures_mesh": 0.0, "parting_Al1–N19_Å": 3.14, "bonded": "Al to 1 Al and 1 Cu; N to 1 Al (×2)"}, "after": {"eV_against_the_top_on_the_structures_mesh": -0.27, "parting_Al1–N19_Å": 4.35, "bonded": "Al to 2 Al and 2 Cu; N to 1 Al (×2)"}}, "at_the_top": {"bonds_to_the_slab_Å": {"Al1–Cu(s)": [2.35], "Al1–Al(s)": [2.5], "N13–Al(s)": [1.97], "N19–Al(s)": [1.97]}, "own_bonds_Å": {"Al1–C2": 1.99, "C2–C5": 1.54, "C9–N13": 1.47, "N13–C14": 1.34, "C14–C15": 1.51, "C14–N19": 1.35, "N19–C20": 1.47}, "bader_charge_e": "not given, as its basins were doubtful", "work_function_eV": {"clean": 4.09, "with_it": 3.25}, "d_band_centre_of_the_bonded_atoms_when_clean_eV": -3.45, "largest_move_of_a_slab_atom_Å": 0.47, "wavenumbers_cm-1": "29i 52 57 68 88 100 107 117 142 154 202 208 213 219 234 240 245 275 313 365 435 516 553 565 584 627 819 888 922 958 979 1001 1020 1077 1085 1103 1119 1141 1153 1206 1342 1356 1364 1376 1392 1406 1413 1431 1434 1440 1444 1446 1451 1460 1494 2899 2902 2913 2920 2946 2953 2961 2967 2974 2988 2991 2992 3013 3073", "structure_Å": "Al1 0.00 0.00 2.01; C2 0.02 -0.43 3.95; H3 -0.99 -0.21 4.34; H4 0.69 0.28 4.47; C5 0.42 -1.88 4.26; H6 -0.28 -2.59 3.79; H7 0.43 -2.09 5.34; H8 1.42 -2.13 3.86; C9 4.03 -1.04 2.83; H10 3.93 -2.01 2.33; H11 5.11 -0.80 2.85; H12 3.66 -1.14 3.86; N13 3.25 -0.04 2.07; C14 3.03 1.14 2.66; C15 3.59 1.39 4.04; H16 3.60 2.45 4.28; H17 3.02 0.85 4.81; H18 4.63 1.02 4.09; N19 2.33 2.11 2.04; C20 1.80 3.20 2.89; H21 2.56 3.96 3.13; H22 1.00 3.70 2.34; H23 1.37 2.81 3.83; Cu(s) 0.28 -1.06 -0.06; Al(s) -0.82 1.55 0.22; Al(s) 2.74 -0.67 0.27; Al(s) 2.49 2.70 0.17"}}, "run_times": ["a search for a fragment's poses with the learned potential PET-MAD (138 atoms): 1,703 s on 16 vCPUs (Intel Xeon).", "a search for a step's saddles with the learned potential PET-MAD (138 atoms): 2,993 s on 16 vCPUs (Intel Xeon).", "rev-vdW-DF2 search for a saddle and its ends in our DFT code, with the learned potential PET-MAD choosing the steps, 2 runs (138 atoms): 610 to 1,552 s each on 16 vCPUs (AMD EPYC, Intel Xeon).", "rev-vdW-DF2 relaxation of a slab in our DFT code (115 atoms): 109 s on 16 vCPUs (Intel Xeon).", "rev-vdW-DF2 single point on a slab in our DFT code, with a search for lower electronic states, 3 runs (115 to 138 atoms): 36 to 521 s each on 16 vCPUs (AMD EPYC).", "r²SCAN+rVV10 single point on a slab in our DFT code, with a search for lower electronic states, 2 runs (115 to 138 atoms): 228 to 405 s each on 16 vCPUs (AMD EPYC, Intel Xeon).", "optB88-vdW single point on a slab in our DFT code, with a search for lower electronic states, 2 runs (115 to 138 atoms): 135 to 267 s each on 16 vCPUs (Intel Xeon).", "RPBE single point on a slab in our DFT code, with a search for lower electronic states, 2 runs (115 to 138 atoms): 49 to 85 s each on 16 vCPUs (AMD EPYC).", "searches for saddles and their ends with a learned potential, and not DFT (138 atoms): 36 s on one shared H100.", "rev-vdW-DF2 force constants of an adsorbate by finite differences in our DFT code, 4 runs (138 atoms): 894 to 1,075 s each on 16 vCPUs (AMD EPYC)."]}